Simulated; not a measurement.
{"film": "amorphous SiOₓ with x = 1.5", "guest": "Os", "charge": "0", "method": "Plane-wave PAW DFT in our DFT code, at Γ, in fixed periodic cells with one added atom of the guest. Many starts were proposed by a learned potential, and r²SCAN found every structure here, with a cutoff of 330 eV, coarse grids and a held total spin. Energies are single points at those structures, with a free spin and the program's search for lower electronic states, in r²SCAN, r²SCAN+rVV10 and PBEsol at 570 eV, and in HSE06 and DD-PBE0 at 510 eV. (The cutoffs are smooth, and the program's warnings quote their upper ends, 10% higher.) Another method may prefer another site, spin or path than r²SCAN's. DD-PBE0 is PBE0 with 1/ε∞ of exact exchange, here 0.39. A full shell with a wide gap was tested for a magnetic state only in r²SCAN. There is no spin–orbit coupling, and no thermal or zero-point term. A cell's highest filled and lowest empty Kohn–Sham levels are given where they lie at the guest, shifted for its images, which can put them outside the gap.", "cells": "The film is modelled by 5 periodic cells, with no surface, which were chosen from 12 for a low energy and a wide gap. Each was built from chosen groups, with no dangling bond, by Wooten, Winer and Weaire's bond switching on our own rough springs, at a chosen 2.2 g/cm³, so its chemistry is assumed, and a deposited film has more defects. The learned potential PET-MAD-S 1.6 then relaxed each, with or without a brief anneal, and kept whichever of 60 or more local disturbances lowered it, and r²SCAN+rVV10 relaxed it to zero stress. This record uses 2 of them.", "check_against_measurements": "This film and charge haven't been checked. In the method's main check, which it missed, singly charged ions' barriers in SiO₂ and As₂Se₃ were about a quarter too low. Six looser comparisons were from 56% too low to 31% too high, and four disputed or doubtful measurements were missed by factors of 2 to 9.", "known_errors": "Cells' barriers scatter by a median 21% of their mean. A missed chain leaves a barrier too high, and a missed site too low. Searched twice as hard from another seed, 11 barriers under 2.8 eV moved by a mean of 7% (37% at worst). Higher ones are usually too high: 11 moved by a mean of 12% (39% at worst), mostly downwards. The RPA, at r²SCAN's structures, differed from 113 full shells' barriers by a mean of 4%, and VASP's r²SCAN from 14 barriers by 1%. In cells four times as large, 9 barriers at charge +1 moved by a mean of 1.4%, and 3 other saddles weren't found again. Real films have rarer and deeper traps, and other defects, than a few small cells do.", "film_alone": {"atoms_in_a_cell": {"Si": 44, "O": 66}, "density_g_per_cm3": 2.22, "r²SCAN_permittivity_at_Γ_as_a_median_of_three_cells": {"static": 4.45, "optical": 2.58}, "gap_at_Γ_eV": {"r²SCAN": 3.25, "r²SCAN+rVV10": 3.2, "PBEsol": 2.83, "HSE06": 4.02, "DD-PBE0": 5.84}}, "definitions": "A cell's barrier is the highest top on the lowest chain of hops found that takes the guest from its lowest site to a site at least 10 Å away, and counts from the lowest site. The search, in r²SCAN, pulled the guest from the low sites in many directions, ran elastic bands between some of them, converged the saddles that mattered, and relaxed to both sides of each. The other methods were run only at the first site and r²SCAN's one or two highest tops, so they can miss their own highest. It's that atom's own barrier, with no field and no other defect. The charge is the whole cell's, and the barrier has no correction for its images. The film's strain energy is that of its atoms as they stand, with the guest taken away, over the untouched film. Its lasting change compares the last site with the first, each emptied and relaxed. Two of the film's atoms count as bonded up to 0.33 Å over their covalent radii's sum, unless both are Si, Ge, B or P and they share two or more N, O or C neighbours. A bond is listed as broken or made only if their distance also changes by over 0.5 Å, and a metal's contacts with metals, Si or Ge aren't listed.", "this_charge's_mean_energy_over_the_stablest_at_mid-gap_eV": {"r²SCAN": 0.0, "HSE06": 0.0}, "mean_barrier_eV": {"r²SCAN": 4.03, "r²SCAN+rVV10": 3.99, "PBEsol": 3.61, "HSE06": 4.18, "DD-PBE0": 4.46}, "methods_spread_percent_of_r²SCAN's": 21, "methods_agree_on_the_cells'_order": true, "rates": {"about": "log₁₀ of the rate a second of such a move, from each method's mean barrier, with an assumed prefactor of 10¹³ a second, no field, and the film and the charge unchanged. An error of 0.2 eV is 1.5 powers of ten at 400 °C.", "100 °C": {"r²SCAN": -41.4, "r²SCAN+rVV10": -40.9, "PBEsol": -35.8, "HSE06": -43.5, "DD-PBE0": -47.2, "r²SCAN's_slowest_and_fastest_cells": [-55.3, -27.5]}, "400 °C": {"r²SCAN": -17.2, "r²SCAN+rVV10": -16.9, "PBEsol": -14.0, "HSE06": -18.3, "DD-PBE0": -20.4, "r²SCAN's_slowest_and_fastest_cells": [-24.9, -9.5]}}, "by_cell": {"cell 1": {"search": "6 paths that a learned potential proposed, 783 pulls (293 of them drawing together atoms of the film that had lost a bond) and 17 bands met 343 sites and 48 converged saddles, in 35,169 force calls, of which the last 14,931 gained little or nothing.", "barrier_eV": {"r²SCAN": 5.06, "r²SCAN+rVV10": 5.0, "PBEsol": 4.69, "HSE06": 5.32, "DD-PBE0": 5.68}, "r²SCAN": {"lowest_site": {"film's_bonds_changed": {"broken": {"Si–Si": 1, "Si–O": 1}, "made": {"Si–O": 1}}, "neighbours_Å": "Si 2.17, Si 2.19, Si 2.41, Si 2.56, Si 2.59, Si 2.60", "cell's_moment_μB": 0, "highest_filled_level": {"over_the_film's_valence_edge_eV": 0.4, "share_on_the_guest": 0.25}, "lowest_empty_level": {"over_the_film's_valence_edge_eV": 2.55, "share_on_the_guest": 0.31}, "film's_strain_energy_eV": 5.47, "atoms_within_3.6_Å_of_the_guest_xyz": "Si -1.77 -0.45 -1.17; Si 1.27 -0.82 -1.58; Si -0.38 -1.86 1.49; Si 0.86 1.89 -1.50; Si -1.97 1.48 0.77; Si 1.82 -1.65 0.86; O 1.45 1.11 2.34; O -1.85 1.06 2.36; Si 2.74 0.25 1.75; O 0.58 -1.73 -2.74; O -2.06 0.18 -2.64; O 0.27 3.30 -0.84; O -0.86 -1.39 3.01; O -3.08 -1.29 -0.82; O 0.08 1.74 -2.98; O 2.82 -0.63 -2.03"}, "highest_top": {"distance_from_the_lowest_site_Å": 6.3, "film's_bonds_changed_since_then": {"broken": {"Si–O": 2}, "made": {"Si–Si": 2, "Si–O": 1}}, "neighbours_Å": "O 2.01, Si 2.38, Si 2.42, Si 2.45, Si 2.64", "cell's_moment_μB": 0, "highest_filled_level": {"over_the_film's_valence_edge_eV": 0.34, "share_on_the_guest": 0.24}, "lowest_empty_level": {"over_the_film's_valence_edge_eV": 1.93, "share_on_the_guest": 0.45}, "film's_strain_energy_eV": 8.37, "atoms_within_3.6_Å_of_the_guest_xyz": "O -1.56 0.58 -1.12; Si 2.35 0.15 0.36; Si 0.01 2.36 0.53; Si -0.71 0.68 2.24; Si 1.45 0.84 -2.05; O 0.08 2.17 2.18; O 0.72 -0.23 -3.08; Si 2.14 -2.20 0.97; Si -2.62 -1.17 1.47; O 0.86 -2.71 1.80; O 2.77 1.34 1.40; O -0.05 -0.22 3.44; O -1.32 3.25 0.25; Si -3.06 1.19 -1.31; Si 1.37 3.04 -1.22"}, "hops": [{"top_eV": 2.51, "neighbours_at_the_top_Å": "Si 2.21, Si 2.25, Si 2.29, Si 2.48, O 2.50", "next_site_eV": 0.78, "neighbours_there_Å": "Si 2.26, Si 2.30, Si 2.33, Si 2.42, O 2.44", "guest_moves_Å": 2.1, "film's_largest_move_Å": 0.8, "lesser_sites_passed": 1}, {"top_eV": 5.06, "neighbours_at_the_top_Å": "O 2.01, Si 2.38, Si 2.42, Si 2.45, Si 2.64", "next_site_eV": 1.59, "neighbours_there_Å": "O 2.01, Si 2.21, Si 2.21, Si 2.29, Si 2.37", "guest_moves_Å": 6.6, "film's_largest_move_Å": 1.6, "lesser_sites_passed": 11}, {"top_eV": 4.75, "top_is": "the highest point of a pull or a band, as no saddle converged", "neighbours_at_the_top_Å": "O 2.14, Si 2.18, Si 2.24, Si 2.38, Si 2.48, Si 2.94", "next_site_eV": 2.22, "neighbours_there_Å": "Si 2.16, Si 2.35, Si 2.39, O 2.40, Si 2.57, Si 2.81", "guest_moves_Å": 2.0, "film's_largest_move_Å": 1.5, "lesser_sites_passed": 1}, {"top_eV": 3.71, "neighbours_at_the_top_Å": "Si 2.19, O 2.24, Si 2.30, O 2.31, Si 2.32", "next_site_eV": 1.24, "neighbours_there_Å": "Si 2.27, Si 2.33, Si 2.35, Si 2.43, O 2.51, Si 2.52", "guest_moves_Å": 3.3, "film's_largest_move_Å": 1.6, "lesser_sites_passed": 2}, {"top_eV": 4.62, "top_is": "the highest point of a pull or a band, as no saddle converged", "neighbours_at_the_top_Å": "Si 2.28, Si 2.35, Si 2.40, O 2.42, Si 2.46, Si 2.64", "next_site_eV": 1.24, "neighbours_there_Å": "Si 2.25, Si 2.32, Si 2.32, Si 2.35, O 2.36", "guest_moves_Å": 0.2, "film's_largest_move_Å": 2.1, "lesser_sites_passed": 1}, {"top_eV": 3.87, "neighbours_at_the_top_Å": "Si 2.17, Si 2.29, Si 2.33, Si 2.37, O 2.41", "next_site_eV": 2.57, "neighbours_there_Å": "O 2.10, Si 2.14, Si 2.33, Si 2.39, O 2.39, Si 2.44", "guest_moves_Å": 1.3, "film's_largest_move_Å": 2.0, "lesser_sites_passed": 3}], "film's_bonds_changed_at_the_end": {"broken": {"Si–O": 2, "Si–Si": 1}, "made": {"Si–Si": 2, "Si–O": 1}}, "lasting_change_in_the_film_eV": -0.6}}, "cell 2": {"search": "9 paths that a learned potential proposed, 724 pulls (269 of them drawing together atoms of the film that had lost a bond) and 18 bands met 207 sites and 66 converged saddles, in 31,799 force calls, of which the last 4,438 gained little or nothing.", "barrier_eV": {"r²SCAN": 3.0, "r²SCAN+rVV10": 2.98, "PBEsol": 2.52, "HSE06": 3.03, "DD-PBE0": 3.24}, "r²SCAN": {"lowest_site": {"film's_bonds_changed": {"broken": {"Si–Si": 3}}, "neighbours_Å": "Si 2.15, Si 2.24, Si 2.40, Si 2.43, O 2.45", "cell's_moment_μB": 0, "highest_filled_level": {"over_the_film's_valence_edge_eV": 0.48, "share_on_the_guest": 0.27}, "lowest_empty_level": {"over_the_film's_valence_edge_eV": 1.99, "share_on_the_guest": 0.36}, "film's_strain_energy_eV": 4.98, "atoms_within_3.6_Å_of_the_guest_xyz": "Si 0.39 -1.94 -0.84; Si -0.70 0.69 -2.02; Si -2.35 -0.34 0.33; Si 0.29 -1.14 2.12; O 2.24 0.80 0.57; Si 2.28 0.06 2.10; O -0.86 3.11 0.33; O -0.65 -3.12 -1.01; O -1.53 2.11 -2.13; O -2.73 -0.37 1.95; O 1.77 -2.48 -1.45; O -0.39 2.13 2.67; O -1.29 -0.28 -3.19"}, "highest_top": {"distance_from_the_lowest_site_Å": 10.0, "film's_bonds_changed_since_then": {"made": {"Si–Si": 1, "Si–O": 1}}, "neighbours_Å": "Si 2.18, Si 2.34, Si 2.38, O 2.42, Si 2.50, Si 3.11", "cell's_moment_μB": 0, "highest_filled_level": {"over_the_film's_valence_edge_eV": 1.02, "share_on_the_guest": 0.65}, "lowest_empty_level": {"over_the_film's_valence_edge_eV": 2.49, "share_on_the_guest": 0.19}, "film's_strain_energy_eV": 4.96, "atoms_within_3.6_Å_of_the_guest_xyz": "Si 1.04 1.20 -1.49; Si -1.70 0.17 1.59; Si -1.47 1.84 -0.29; O -0.62 -2.32 -0.25; Si 2.29 -0.95 -0.26; Si 2.33 -0.32 2.03; O -2.06 -1.40 1.88; O 0.89 0.72 -3.05; O -1.13 0.85 2.96; Si -1.95 -2.54 0.73; O 1.99 -2.55 -0.58; O 1.46 2.78 -1.45; Si 0.40 0.36 3.43; Si 0.63 -3.39 -0.61; O -0.87 3.41 -0.41"}, "hops": [{"top_eV": 1.67, "neighbours_at_the_top_Å": "Si 2.22, Si 2.37, O 2.38, Si 2.57, Si 2.61, Si 2.87", "next_site_eV": 0.44, "neighbours_there_Å": "Si 2.29, Si 2.34, Si 2.36, Si 2.52, Si 2.81", "guest_moves_Å": 2.7, "film's_largest_move_Å": 1.2, "lesser_sites_passed": 3}, {"top_eV": 2.44, "neighbours_at_the_top_Å": "O 2.19, Si 2.19, Si 2.31, Si 2.33, Si 2.85", "next_site_eV": 1.6, "neighbours_there_Å": "Si 2.15, O 2.28, Si 2.29, Si 2.30, O 2.57", "guest_moves_Å": 2.4, "film's_largest_move_Å": 1.2, "lesser_sites_passed": 1}, {"top_eV": 2.93, "neighbours_at_the_top_Å": "Si 2.17, Si 2.31, Si 2.46, Si 2.58, Si 2.82, Si 2.88", "next_site_eV": 2.09, "neighbours_there_Å": "Si 2.21, Si 2.25, Si 2.27, Si 2.27, O 2.37, O 2.41", "guest_moves_Å": 3.1, "film's_largest_move_Å": 0.9, "lesser_sites_passed": 2}, {"top_eV": 2.93, "neighbours_at_the_top_Å": "Si 2.19, Si 2.27, Si 2.27, Si 2.30", "next_site_eV": 0.44, "neighbours_there_Å": "O 2.11, Si 2.26, Si 2.30, Si 2.31, Si 2.46, Si 2.63", "guest_moves_Å": 1.9, "film's_largest_move_Å": 1.8}, {"top_eV": 2.49, "neighbours_at_the_top_Å": "Si 2.14, Si 2.23, Si 2.28, O 2.30, Si 2.39", "next_site_eV": 1.75, "neighbours_there_Å": "Si 2.13, Si 2.25, Si 2.27, O 2.34", "guest_moves_Å": 2.2, "film's_largest_move_Å": 2.4, "lesser_sites_passed": 3}, {"top_eV": 3.0, "neighbours_at_the_top_Å": "Si 2.18, Si 2.34, Si 2.38, O 2.42, Si 2.50, Si 3.11", "next_site_eV": 1.01, "neighbours_there_Å": "Si 2.23, Si 2.27, Si 2.34, Si 2.35, Si 2.65", "guest_moves_Å": 3.2, "film's_largest_move_Å": 1.7}], "film's_bonds_changed_at_the_end": {"made": {"Si–Si": 1}}, "lasting_change_in_the_film_eV": 0.0}}}, "run_times": ["further relaxations at one charge, in r²SCAN at the searches' cutoff, in our DFT code, 2 runs (111 atoms): 89 to 103 s each on one H100.", "a stretch of the search for hops, in r²SCAN at the searches' cutoff, in our DFT code, 5 runs (111 atoms): 360 to 2,936 s each on one H100.", "searches for saddles and their ends with a learned potential, and not DFT, 4 runs (111 atoms): 243 to 499 s each on one shared H100.", "saddles from proposed paths, in r²SCAN at the searches' cutoff, in our DFT code, 2 runs (111 atoms): 222 to 329 s each on one H100.", "bands that could complete a lower chain, in r²SCAN at the searches' cutoff, in our DFT code (111 atoms): 45 s on one H100.", "single points in r²SCAN, with the search for lower states, in our DFT code, 7 runs (110 to 111 atoms): 109 to 1,218 s each on 8 vCPUs (AMD EPYC 9755).", "single points in r²SCAN, then r²SCAN+rVV10, then PBEsol, with the search for lower states, in our DFT code, 5 runs (111 atoms): 245 to 461 s each on 8 vCPUs (AMD EPYC 9755).", "single points in HSE06, then DD-PBE0, with the search for lower states, in our DFT code, 5 runs (111 atoms): 30 to 45 s each on one H100.", "relaxations of the film with the guest taken out, in r²SCAN at the searches' cutoff, in our DFT code, 2 runs (110 atoms): 232 to 407 s each on 4 vCPUs (AMD EPYC 9755)."]}